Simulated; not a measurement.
{"formula": "SnGe3O8", "space_group": "Immm", "property": "self-trapping of a carrier as a small polaron", "of": {"carrier": "electron"}, "method": {"name": "r²SCAN supercell at one k-point, searched from several distortions in PBEsol, with the carrier's self-interaction avoided by taking its energy from an orbital of the distorted, neutral cell and its forces from a run with a twentieth of it", "program": "VASP 6.6.1, with our DFT code for the permittivities", "known_error": "In 34 cases in oxides and halides, of which only three were free holes, it agreed with measurement on whether a carrier traps itself."}, "notes": ["A starting distortion around a single atom was calculated for Ge, and for no other element.", "Only a few of the crystal's bonds and sites were distorted, so a trap elsewhere isn't ruled out.", "The values leave out spin–orbit coupling.", "The remaining notes are on the crystal's structure and ground state.", "The gap of an oxide of Zn, Cd, In or tetravalent Sn in r²SCAN is often half the real one."], "structure": {"cell": {"a": 5.914, "b": 6.322, "c": 6.424}, "sites": [["Sn", "2a", 0, 0, 0], ["Ge", "2b", 0, 0.5, 0.5], ["Ge", "4f", 0.2527, 0.5, 0], ["O", "4i", 0, 0, 0.3144], ["O", "4j", 0.5, 0, 0.3107], ["O", "8n", 0.2667, 0.1998, 0]], "relaxed_in": "r²SCAN", "starting_structure": "an ordered model of a disordered alloy, made by putting other elements into a structure from the Materials Project or the Crystallography Open Database and relaxing it with the learned potential PET-OMat"}, "values": {"trapping_energy_eV": 0.0}, "ground_state": {"method": "r²SCAN", "program": "our DFT code", "energy_above_hull_meV_per_atom": 42, "magnetic_order": "none"}, "notes_on_the_results": {"notes": ["The supercell has 96 atoms, and its images lie 10.8 Å apart. In that cell, at one mean-value k-point, away from Γ, VASP relaxed three starting distortions with PBEsol, in which none bound the electron, and then the likeliest of them with r²SCAN. In r²SCAN, at that k-point, the undistorted cell's lowest empty orbital is 47% on O, 46% on Ge and 7% on Sn, counting only what lies within spheres about the atoms, which would miss much of it if it is s-like.", "No self-trapped electron was found. From the likeliest starting structure it spread too far to count as localised in both functionals, even when the forces that it exerts on the atoms were artificially increased. So the trapping energy is given as 0. A large polaron, wider than the cell, isn't ruled out."]}, "run_times": {"this_property": ["Our DFT code, r²SCAN single point (12 atoms, 72 k-points): 5 s on 4 vCPUs (Intel Xeon 6975P-C).", "Our DFT code, r²SCAN DFPT Γ-point phonons, permittivity and Born charges with their ground state (12 atoms, 5×5×5 k-mesh, further k-points of its own for the field's response): 95 s on 4 vCPUs (Intel Xeon 6975P-C).", "pydefect, finite-size charge corrections, 2 runs: 3 s each on 4 vCPUs (AMD EPYC)."]}}